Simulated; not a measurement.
{"formula": "LaIn2Ge2", "space_group": "P-3m1", "property": "optical response and colour of a metal", "method": {"name": "r²SCAN", "program": "dft", "known_error": "In our tests on 21 metals, its reflectance near 633 nm missed the measured one by 4 percentage points in the median, but by 19 to 28 in copper, TiN and AuAl₂, and in an earlier test by 38 in VN."}, "notes": ["The spectrum is that of independent particles, without local fields or spin–orbit coupling. The free electrons' damping isn't calculated, but taken as 0.1 eV. The transitions between bands are smeared by 0.1 eV, and their lifetimes, which would smooth peaks and dips, are left out.", "A reflectance is a flat surface's at normal incidence, and the colour is that of its mirror reflection in daylight. They and ε are means over polarisations. The film is free-standing and has that mean ε, and the sunlight is AM1.5G. The sphere is far smaller than the wavelength, and a value for a range is a mean over photon energy. The dip is the lowest clear local minimum from 390 to 750 nm, and its place is only rough.", "r²SCAN misplaces the f levels of La, so the transitions from or to them are unreliable.", "The lowest plasmon is taken as the first energy at which ε₁ rises through zero with an ε₂ under 2, or under 5 if that zero is sharp. The strongest peak of energy loss can lie far higher. Over 8 eV ε₁ often grazes zero, so the plasmon can be many eV wide, and another zero could have counted. Its energy hasn't been tested against measurement."], "values": {"unscreened_plasma_energy_of_free_electrons_eV": 3.62, "least_unscreened_plasma_energy_over_polarisations_eV": 1.52, "polarisation_of_plasmon_and_onset": "across c", "lowest_plasmon_eV": 13.21, "interband_onset_eV": null, "reflectance_percent": {"450 nm": 52, "550 nm": 55, "633 nm": 52, "650 nm": 53}, "permittivity_at_633_nm": {"ε1": 4.8, "ε2": 21}, "dip_in_reflectance": {"wavelength_nm": 430, "reflectance_percent": 51}, "interband_ε2": {"0.5 eV": 27, "0.75 eV": 24, "1 eV": 26, "1.25 eV": 31, "1.5 eV": 27, "2 eV": 21, "3 eV": 18, "5 eV": 7.0}, "colour_CIELAB": {"L*": 78, "a*": -3, "b*": 2, "C*": 3}, "sunlight_absorbed_by_an_opaque_piece_percent": 45, "daylight_through_a_10_nm_film_percent": 19, "width_of_hyperbolic_range_eV": 0.0, "absorption_of_a_small_sphere_in_water_um2_per_um3": {"400 to 700 nm": 12, "700 to 1350 nm": 4.3}, "mean_interband_ε2_from_800_to_2500_nm": 26}, "structure": {"cell": {"a": 4.645, "c": 6.994}, "sites": [["La", "1a", 0, 0, 0], ["In", "2d", "1/3", "2/3", 0.3518], ["Ge", "2d", "1/3", "2/3", 0.7499]], "relaxed_in": "r²SCAN", "starting_structure": "a calculated one from the Alexandria database"}, "ground_state": {"method": "r²SCAN", "program": "dft", "energy_above_hull_meV_per_atom": 8, "magnetic_order": "none"}, "notes_on_the_results": {"notes": ["The free electrons' plasma energy is 3.62 eV (4.3 across c and 1.5 along c). The plasmon is given for light polarised across c, where the crystal conducts best. That polarisation's ε₁ first rises through zero at 0.66 eV, but with an ε₂ of 28 that is too damped to count as a plasmon. The lowest zero that is sharp, or has little loss, is the plasmon at 13.21 eV.", "Up to 8 eV, the mean ε₂ of the transitions between bands has a local peak of 31 at 1.2 eV. For light polarised across c, the ε₂ of the transitions between bands is already over 1 at 0.3 eV, the lowest energy that is looked at, so no onset is given. A clear window, in which it stays under 1 just above the plasmon, is looked for only where the plasmon lies under 5 eV.", "At 633 nm, depending on the polarisation, it reflects 53% across c and 51% along c, a contrast of 2 points.", "The absorption of a small sphere of it in water has no strong, clear peak between 0.5 and 5 eV, but rises to 66 μm² per μm³ by 5 eV. The sphere's plasmon needs ε₁ near −3.5 and a small ε₂.", "From 2.42 eV to 2.95 eV, ε₁ is negative for one polarisation and positive for another, and that is the widest of several such stretches. But to count as hyperbolic it has to be larger in size than ε₂ in both, and no such range is 0.05 eV wide. Within that stretch it comes nearest at 2.64 eV, where ε is −1.3 + 19i across c and 1.4 + 18i along c."]}, "run_times": {"this_property": ["r²SCAN single point with independent-particle optics (5 atoms, 576 k-points, 83 bands, k·p interpolation between the k-points): 47 s on 4 vCPUs (AMD EPYC)."]}}